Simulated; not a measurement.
{"formula": "NaLiTeSe3", "space_group": "P2_1/m", "property": "Bader charges", "method": {"name": "r²SCAN+rVV10, with Bader's analysis of the density", "program": "our DFT code", "known_error": "In our tests on over 100 crystals, our DFT code's and VASP's mean charges of an element differed by 0.01 e in the median, and by about 0.3 e at most, in perchlorates, where our DFT code's match a calculation with all the electrons."}, "notes": ["Sites are numbered by element in the order of the structure's list, and are given only where an element's atoms differ by 0.05 e or more.", "A Bader charge is not an oxidation state: in a salt it's usually smaller, and in an alloy it also counts how the atoms share the space.", "Our own script averages the atoms' charges, and gives any maximum of the density on a bond between two like atoms of a non-metal or metalloid to those atoms.", "The values leave out spin–orbit coupling.", "The remaining notes are on the crystal's structure and ground state.", "Without spin–orbit coupling, a narrow gap in r²SCAN+rVV10 of a compound of Sb, Te, Hg or Tl can be too wide as well as too narrow."], "structure": {"cell": {"a": 7.313, "b": 4.045, "c": 10.318, "beta": 102.24}, "sites": [["Na", "2e", 0.1353, 0.25, 0.1699], ["Li", "2e", 0.8724, 0.25, 0.4288], ["Te", "2e", 0.3656, 0.25, 0.822], ["Se", "2e", 0.0144, 0.25, 0.6796], ["Se", "2e", 0.5231, 0.25, 0.3301], ["Se", "2e", 0.7377, 0.25, 0.0077]], "relaxed_in": "r²SCAN+rVV10", "starting_structure": "a calculated one from the Alexandria database"}, "values": {"mean_charges_e": {"Na": 0.85, "Li": 0.88, "Te": 0.94, "Se": -0.89}, "charges_of_unlike_sites_e": {"Se1": -1.14, "Se2": -0.72, "Se3": -0.8}, "mean_basin_volumes_Å3": {"Na": 9.4, "Li": 3.7, "Te": 22.6, "Se": 37.8}}, "ground_state": {"method": "r²SCAN+rVV10", "program": "our DFT code", "energy_above_hull_meV_per_atom": 39, "magnetic_order": "none"}, "run_times": {"this_property": ["Our DFT code, r²SCAN+rVV10 single point with Bader charges (12 atoms, 120 k-points): 21 s on 16 vCPUs (Intel Xeon)."]}}